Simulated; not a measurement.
{"formula": "NbRuRhGa", "space_group": "I-4m2", "property": "plasma frequency and Fermi velocity", "method": {"name": "r²SCAN", "program": "The DFT code and BoltzTraP2 26.3.1", "known_error": "In our tests on 28 metals, its plasma frequencies missed the measured ones by 13% in the median and were mostly too high, most of all in the magnets Fe and FeSn, at 1.7 and 2.6 times the measured."}, "notes": ["BoltzTraP2 interpolated the bands from 301 irreducible k-points. The sums over the Fermi surface are at 300 K, without spin–orbit coupling. The plasma frequency is Drude's, unscreened. All electrons are taken to have one mean free path λ, which isn't calculated. Correlations that make electrons heavier are left out."], "caution": "Some of these results are doubtful; see the notes after them.", "structure": {"cell": {"a": 4.145, "c": 6.853}, "sites": [["Nb", "2a", 0, 0, 0], ["Ru", "2c", 0, 0.5, 0.25], ["Rh", "2d", 0, 0.5, 0.75], ["Ga", "2b", 0, 0, 0.5]], "relaxed_in": "r²SCAN", "starting_structure": "a calculated one from the Alexandria database"}, "values": {"plasma_frequency_eV": 4.47, "rms_fermi_velocity_1e5_m_per_s": 6.19, "resistivity_times_mean_free_path_1e-16_ohm_m2": 15.4, "lowest_plasma_frequency_eV": 1.72, "highest_plasma_frequency_eV": 7.36, "resistivity_times_mean_free_path_along_best_axis_1e-16_ohm_m2": 5.73, "resistivity_times_mean_free_path_along_worst_axis_1e-16_ohm_m2": 97.2}, "ground_state": {"method": "r²SCAN", "program": "dft", "energy_above_hull_meV_per_atom": 55, "magnetic_order": "none"}, "notes_on_the_results": {"notes": ["The plasma frequency is 1.72 eV in the ab plane and 7.36 along c, with a root mean square of 4.47. On their own k-mesh, these sums have 0.29 states per eV and atom at the Fermi level.", "The resistivity times λ is 97.2 × 10⁻¹⁶ Ω m² in the ab plane and 5.73 along c, with a harmonic mean of 15.4.", "Its free electrons move almost only along one direction. Such a metal often opens a gap by a Peierls distortion, which needs a larger cell or less symmetry than the relaxation allows."]}, "run_times": {"this_property": ["r²SCAN single point with band energies, 3 runs (4 atoms, 800 k-points): from 13 s (bands at 126 k-points) to 17 s (bands at 320 k-points) on 4 vCPUs (AMD EPYC), summing to 47 s.", "BoltzTraP2, band interpolation and Boltzmann transport, 2 runs (4 atoms, 4 bands): 6 s (126 irreducible k-points) and 7 s (301 irreducible k-points) on 4 vCPUs (AMD EPYC).", "Together these used 4.0 vCPU-minutes."]}}